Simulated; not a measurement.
{"formula": "NaZr2(AsO4)3", "space_group": "R-3c", "property": "phonon spectrum", "method": {"name": "harmonic phonons by finite displacements in r²SCAN", "program": "The DFT code for the forces and phonopy 4.13 for the interpolation, with our own scripts for the force constants and sums", "known_error": "In our tests of r²SCAN on insulators without moments, the highest optical frequency at Γ, without any longitudinal shift, was typically 1.3% from the measured one (91 crystals) and the entropy at 298 K 1.2% (62), with nine in ten within about 6 and 4%, but one soft polar mode was 30% too low."}, "notes": ["The force constants are from frozen waves at 4 distinct wavevectors, on a superlattice that is at least 18 Å across.", "The LO–TO splitting is from Born charges and ε∞ found by perturbation theory with r²SCAN.", "The optical frequencies at Γ are without the shift of the longitudinal modes.", "The sums over the modes are given whether or not the crystal survives to each temperature, and leave out anharmonicity and thermal expansion.", "An instability between the calculated wavevectors could be missed, as could a weak one to a uniform strain.", "The Debye temperature is that of a Debye spectrum with the same mean frequency, and can lie far from the usual one, which rests on the sound waves.", "The dispersion's lines are in the reciprocal axes of the conventional cell, and run from Γ up to the wave that doubles the primitive cell. A point with * is interpolated, which is least sure for the lowest branches, and can make a real mode imaginary. At ζ = 0 the longitudinal modes have their shift for that direction. Only the lowest and the highest modes are listed, and … stands for the rest.", "Wavevectors q are in the reciprocal axes of the conventional cell.", "The remaining notes are on the crystal's structure and ground state.", "The gap in r²SCAN is typically 20 to 30% too narrow, by our tests."], "values": {"has_imaginary_modes": false, "highest_frequency_cm-1": 1032, "optical_frequencies_at_gamma_cm-1": [61, 61, 66, 69, 69, 96, 96, 98, 98, 102, 102, 112, 115, 115, 117, 124, 124, 127, 130, 130, 135, 135, 161, 162, 179, 179, 181, 184, 184, 196, 212, 212, 212, 213, 225, 225, 227, 233, 233, 245, 254, 254, 260, 260, 267, 267, 277, 280, 290, 290, 295, 295, 306, 326, 326, 331, 338, 338, 341, 354, 357, 357, 359, 359, 372, 377, 385, 385, 386, 404, 404, 405, 421, 421, 438, 445, 463, 463, 491, 491, 516, 814, 814, 814, 814, 830, 830, 835, 835, 835, 843, 843, 844, 845, 845, 854, 935, 939, 939, 939, 939, 969, 999, 1002, 1011], "highest_longitudinal_frequency_at_gamma_cm-1": 1032, "frequencies_at_zone_boundary_cm-1": {"q = (1/2, 0, 1/2)": [44, 44, 60, 60, 69, 69, 79, 79, 81, 81, 96, 96, 105, 105, 111, 111, 125, 125, 128, 128, 135, 135, 145, 145, 158, 158, 164, 164, 171, 171, 179, 179, 187, 187, 200, 200, 222, 222, 223, 223, 235, 235, 248, 248, 254, 254, 267, 267, 282, 282, 282, 282, 298, 298, 311, 311, 326, 326, 339, 339, 349, 349, 352, 352, 363, 363, 365, 365, 384, 384, 402, 402, 411, 411, 412, 412, 419, 419, 467, 467, 477, 477, 501, 501, 819, 819, 820, 820, 825, 825, 834, 834, 843, 843, 844, 844, 850, 850, 928, 928, 940, 940, 949, 949, 997, 997, 1005, 1005], "q = (0, 1/2, 1)": [49, 58, 62, 65, 66, 68, 76, 78, 79, 82, 84, 85, 94, 96, 99, 104, 108, 120, 121, 124, 132, 136, 137, 140, 148, 158, 167, 171, 177, 179, 190, 193, 203, 207, 212, 215, 219, 223, 225, 231, 233, 240, 247, 247, 254, 254, 264, 266, 267, 270, 275, 280, 293, 302, 302, 310, 314, 329, 332, 341, 348, 349, 351, 351, 358, 363, 364, 371, 387, 396, 397, 399, 402, 408, 410, 410, 417, 428, 460, 472, 484, 484, 495, 507, 813, 816, 818, 819, 824, 830, 830, 838, 841, 845, 845, 846, 848, 850, 925, 929, 939, 942, 944, 948, 984, 1000, 1006, 1017], "q = (0, 0, 3/2)": [57, 57, 57, 57, 73, 73, 82, 82, 82, 82, 93, 93, 100, 100, 100, 100, 120, 120, 127, 127, 127, 127, 153, 153, 166, 166, 168, 168, 168, 168, 187, 187, 187, 187, 210, 210, 221, 221, 221, 221, 232, 232, 243, 243, 261, 261, 261, 261, 276, 276, 276, 276, 301, 301, 301, 301, 327, 327, 343, 343, 348, 348, 348, 348, 358, 358, 385, 385, 387, 387, 387, 387, 413, 413, 413, 413, 421, 421, 475, 475, 475, 475, 514, 514, 816, 816, 816, 816, 829, 829, 829, 829, 845, 845, 845, 845, 846, 846, 933, 933, 939, 939, 939, 939, 982, 982, 1024, 1024]}, "dispersion_cm-1": {"(ζ, 0, 0)": {"ζ = 0": [0, 0, 0, 61, 61, 66, 69, 69, 96, 96, 98, 99, 102, 103, 112, 115, 115, 117, 124, 124, 127, "…", 969, 982, 999, 1002, 1011], "ζ = 3/4*": [51, 54, 58, 61, 64, 69, 75, 78, 81, 89, 94, 99, 101, 104, 104, "…", 944, 981, 993, 1014, 1021], "ζ = 3/2": [49, 58, 62, 65, 67, 68, 76, 78, 79, 82, 84, 85, 94, 96, 99, "…", 948, 984, 1000, 1006, 1017]}, "(ζ, ζ, 0)": {"ζ = 0": [0, 0, 0, 61, 61, 66, 69, 69, 96, 96, 98, 99, 102, 103, 112, 115, 115, 117, 124, 124, 127, "…", 969, 982, 999, 1002, 1011], "ζ = 1/3*": [42, 47, 52, 55, 62, 67, 73, 73, 87, 89, 92, 97, 97, 103, 106, "…", 949, 991, 1000, 1003, 1012], "ζ = 1/2": [49, 58, 62, 65, 67, 68, 76, 78, 79, 82, 84, 85, 94, 96, 99, "…", 948, 984, 1000, 1006, 1017]}, "(0, 0, ζ)": {"ζ = 0": [0, 0, 0, 61, 61, 66, 69, 69, 96, 96, 98, 98, 102, 102, 112, 115, 115, 117, 124, 124, 130, 130, 130, 135, 135, 161, "…", 939, 939, 969, 1002, 1011, 1032], "ζ = 3/4*": [35, 35, 50, 65, 65, 66, 66, 71, 96, 96, 98, 98, 99, 104, 108, 108, 110, 113, 113, 127, 133, 133, 140, "…", 940, 940, 973, 996, 1015, 1030], "ζ = 3/2": [57, 57, 57, 57, 73, 73, 82, 82, 82, 82, 93, 93, 100, 100, 100, 100, 120, 120, 127, 127, 127, 127, 153, 153, 166, 166, 168, 168, 168, 168, 187, 187, 187, 187, 210, 210, 221, 221, 221, 221, 232, 232, 243, 243, "…", 846, 846, 933, 933, 939, 939, 939, 939, 982, 982, 1024, 1024]}}, "density_of_states": {"bin_width_cm-1": 100, "percent_of_modes": [12, 19, 18, 16, 11, 1, 0, 0, 13, 7, 2]}, "mean_frequency_cm-1": 390, "mean_frequency_by_element_cm-1": {"Na": 142, "Zr": 231, "As": 344, "O": 449}, "debye_temperature_of_the_mean_frequency_K": 748, "widest_gap_cm-1": 297, "branch_groups": [{"branches": 78, "range_cm-1": [0, 438], "kinetic_energy_percent": {"O": 60, "As": 18, "Zr": 15}}, {"branches": 6, "range_cm-1": [445, 516], "kinetic_energy_percent": {"O": 66, "As": 26}}, {"branches": 14, "range_cm-1": [813, 854], "kinetic_energy_percent": {"O": 84, "As": 16}}, {"branches": 10, "range_cm-1": [924, 1032], "kinetic_energy_percent": {"O": 94}}], "zero_point_energy_meV_per_atom": 72.6, "vibrational_free_energy_meV_per_atom": {"50 K": 72, "100 K": 70, "200 K": 60, "298 K": 42, "600 K": -48, "1000 K": -222}, "vibrational_entropy_J_per_K_mol_atoms": {"50 K": 1.9, "100 K": 6.0, "200 K": 14.3, "298 K": 20.9, "600 K": 35.4, "1000 K": 47.3}, "isochoric_heat_capacity_J_per_K_mol_atoms": {"50 K": 3.7, "100 K": 8.7, "200 K": 15.0, "298 K": 18.3, "600 K": 22.6, "1000 K": 24.0}, "isochoric_specific_heat_at_298_K_J_per_g_K": 0.531, "mean_on_site_force_constant_N_per_m": {"Na": 33, "Zr": 380, "As": 817, "O": 278}, "rms_displacement_along_one_axis_at_298_K_Å": {"Na": 0.158, "Zr": 0.073, "As": 0.079, "O": 0.123}, "rms_displacement_along_one_axis_at_0_K_Å": {"Na": 0.078, "Zr": 0.034, "As": 0.036, "O": 0.066}, "rms_displacement_by_axis_at_298_K_Å": {"Na": {"c": 0.1, "perpendicular to c": 0.18}, "Zr": {"c": 0.07, "perpendicular to c": 0.074}, "As": {"c": 0.088, "perpendicular to c": 0.073}, "O": {"c": 0.123, "perpendicular to c": 0.123}}}, "structure": {"cell": {"a": 9.212, "c": 23.024}, "sites": [["Na", "6b", 0, 0, 0], ["Zr", "12c", 0, 0, 0.1426], ["As", "18e", 0.2913, 0, 0.25], ["O", "36f", 0.0092, 0.1915, 0.1904], ["O", "36f", 0.0225, 0.1843, 0.917]], "relaxed_in": "r²SCAN", "starting_structure": "a measured one from the Crystallography Open Database"}, "ground_state": {"method": "r²SCAN", "program": "dft", "energy_above_hull_meV_per_atom": 0, "magnetic_order": "none"}, "notes_on_the_results": {"notes": ["The zone's boundary is listed only where a wave doubles the cell. The softest mode there has 45% of its kinetic energy on O, 36% on As and 16% on Zr. O moves furthest."]}, "run_times": {"this_property": ["r²SCAN single point (36 atoms, 32 k-points): 14 s on 4 vCPUs (AMD EPYC).", "r²SCAN single point, 85 runs: from 17 s (36 atoms, 32 k-points) to 42 s (72 atoms, 16 k-points) on 16 vCPUs (AMD EPYC), summing to 41 min.", "r²SCAN DFPT permittivity and Born charges with their ground state (36 atoms, 16 k-points, further k-points of its own for the field's response): 23 s on 16 vCPUs (AMD EPYC).", "phonopy, phonon spectrum and thermal properties from given force constants (36 atoms): 9 s on 4 vCPUs (AMD EPYC).", "phonopy, phonon density of states from given force constants (36 atoms): 5 s on 4 vCPUs (AMD EPYC).", "phonopy, phonon dispersion from given force constants (36 atoms): 2 s on 4 vCPUs (AMD EPYC).", "Together these used 11 vCPU-hours."]}}